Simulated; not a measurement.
{"formula": "Co2HfAl", "space_group": "Fm-3m", "property": "surface energy and work function", "of": {"face": "(1 0 0)", "termination": "half a plane of Co, with HfAl at 1.48 Å beneath it as cut"}, "method": {"name": "r²SCAN on a slab", "program": "dft", "known_error": "In our r²SCAN tests on four faces of Fe and Ni, work functions were 0.25 to 1.0 eV too low, and Fe's mean surface energy matched measurement; other magnets' are untested."}, "notes": ["The slab was started in the crystal's magnetic order, and no other was tried at the face.", "The surface stress is rough: in our test on one face of a metal, it went from 0.8 to 1.9 N/m with the mesh and the thickness.", "The moments are sizes, for each element's outermost atoms, however deep those lie. Each is within a sphere whose radius is about 0.4 of its atom's shortest bond, so a change in that bond at the face changes the value by that alone.", "The cut leaves half of one plane on each side, and a face that ends in a whole plane can have very different values.", "The slab is bare and stoichiometric. A learned potential (PET-OMat) chose its cut and starting positions, from which r²SCAN relaxed it. A reconstruction may have been missed, and no other thickness was tried.", "The values leave out spin–orbit coupling.", "The remaining notes are on the crystal's structure and ground state.", "r²SCAN can give a metal moments that are too large, or that the real one lacks, and can choose the wrong order."], "caution": "The crystal's structure or ground state is in some doubt; see the notes after the results.", "values": {"surface_energy_J_per_m2": 2.78, "work_function_eV": 4.21, "tensile_surface_stress_averaged_over_directions_N_per_m": 2.9, "outer_atoms_move_out_from_slab_middle_A": {"Co": -0.2}, "moment_within_spheres_of_topmost_atoms_μB": {"Co": 1.39}, "their_moment_within_spheres_in_the_crystal_μB": {"Co": 1.17}}, "structure": {"cell": {"a": 6.029}, "sites": [["Co", "8c", 0.25, 0.25, 0.25], ["Hf", "4a", 0, 0, 0], ["Al", "4b", 0.5, 0.5, 0.5]], "relaxed_in": "r²SCAN", "starting_structure": "a calculated one from the Materials Project", "slab": {"atoms": 32, "thickness_A": 11.8, "surface_cell": {"a": 6.09, "b": 6.09, "gamma": 90.0}}}, "ground_state": {"method": "r²SCAN", "program": "dft", "energy_above_hull_meV_per_atom": 0, "magnetic_order": "antiferromagnetic"}, "notes_on_the_results": {"notes": ["The cut breaks 21.6 Co–Al (2.61 Å), 21.6 Co–Co (2.95 to 3.05 Å), 21.6 Co–Hf (2.61 Å) and 10.8 Hf–Al (2.95 Å) bonds per nm², for the two new faces together.", "Another cut of this face gives 2.75 J/m², as the mean of its two sides.", "The remaining notes are on the crystal's structure and ground state.", "In its magnetic order, a distortion strains the crystal by up to 2.1%, which is averaged out in the structure that is given."]}, "run_times": {"this_property": ["The learned potential PET-OMat, first guess at the structure, which DFT may not use (8 atoms): 8 s on 4 vCPUs (Intel Xeon).", "The learned potential PET-OMat, screening and relaxations of candidate slabs, 3 runs (at most 96 atoms): from 27 s (1 face) to 77 s (8 faces) on 16 vCPUs, summing to 2.3 min.", "r²SCAN relaxation in a fixed cell, 6 runs (spin-polarised, cell with vacuum): from 60 s (24 atoms, 63 k-points, 4 steps) to 3.7 min (48 atoms, 27 k-points, 6 steps) on 16 vCPUs, summing to 9.9 min.", "r²SCAN single point, 8 runs (spin-polarised): from 12 s (8 atoms, 1,859 k-points) to 3.0 min (48 atoms, 52 k-points, cell with vacuum) on 16 vCPUs, summing to 11 min.", "r²SCAN single point, 3 runs (spin-polarised): from 1.7 min (8 atoms, 2,080 k-points) to 3.3 min (8 atoms, 1,976 k-points) on 4 vCPUs (Intel Xeon), summing to 6.8 min.", "Together these used 6.7 vCPU-hours.", "These runs were for 6 cuts of its faces together."]}}